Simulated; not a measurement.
{"formula": "Ag2PbNiCl8", "space_group": "P2/m", "property": "magnetic ground state among collinear orders", "method": {"name": "r²SCAN+U+rVV10 (U = 2.4 eV on Ni)", "program": "dft", "known_error": "On oxides and halides with a U in our tests, it told rightly whether a magnet has a net moment or is an antiferromagnet in 158 of 184, missed measured ordered moments by 0.3 μB on average, and gave an order to 10 of 11 that really have none. Its competing phases and elements may have used any of our builds. Put on one zero, their energies agreed within 0.13 meV per atom in nine of ten, but about one magnetic run in fifty ended in another state."}, "notes": ["The moments are spins alone, and a site's is that within a sphere whose radius is about 0.4 of its atom's shortest bond.", "A label such as Cl1 counts that element's sites, in the structure's order.", "The values with spin–orbit coupling rest on a further run, with no atom moved and the spins started along c. All the others leave it out."], "caution": "Some of these results are doubtful; see the notes after them.", "values": {"magnetic_order": "antiferromagnetic", "kind_of_order_is_decided_in_this_method": false, "net_moment_μB_per_formula_unit": 0.0, "site_moments_μB": {"Ag": [0.23, -0.23], "Ni": [1.66, -1.66], "Cl1": [0.14, -0.14], "Cl2": [0.1, -0.1], "Cl3": [0.04, -0.04]}, "with_spin_orbit": {"sizes_of_spin_moments_μB": {"Ag": 0.24, "Ni": 1.65}}, "without_it_on_the_same_k_points": {"sizes_of_spin_moments_μB": {"Ag": 0.24, "Ni": 1.65}}, "list_of_orders": [{"order": "the ground state's order (spins opposed in all of the Ni–Ni pairs at 6.01 Å, all at 6.40 Å and none at 7.52 Å)", "energy_meV_per_magnetic_atom": -0.3}, {"order": "parallel spins", "energy_meV_per_magnetic_atom": 0}, {"order": "spins opposed in none of the Ni–Ni pairs at 6.01 Å, all at 6.40 Å and none at 7.52 Å", "energy_meV_per_magnetic_atom": 29}, {"order": "spins opposed in all of the Ni–Ni pairs at 6.01 Å, none at 6.40 Å and none at 7.52 Å", "energy_meV_per_magnetic_atom": 30}]}, "structure": {"cell": {"a": 6.007, "b": 7.522, "c": 6.4, "beta": 93.59}, "sites": [["Ag", "2i", 0, 0.2677, 0], ["Pb", "1g", 0.5, 0, 0.5], ["Ni", "1h", 0.5, 0.5, 0.5], ["Cl", "2m", 0.2223, 0, 0.143], ["Cl", "2n", 0.2567, 0.5, 0.1703], ["Cl", "4o", 0.2694, 0.2805, 0.6476]], "relaxed_in": "r²SCAN+U+rVV10 (U = 2.4 eV on Ni)", "starting_structure": "a calculated one from the Alexandria database"}, "ground_state": {"method": "r²SCAN+U+rVV10", "program": "dft", "energy_above_hull_meV_per_atom": 72}, "notes_on_the_results": {"notes": ["By their coarse meshes of k-points, the list's energies can be several meV off.", "The crystal's strongest bonds, judged by their lengths, formed layers before its relaxation, and now form a three-dimensional network.", "The magnetic order is undecided, since the lowest states are too close to rank with confidence. One of them has a net moment of 0.8 μB per formula unit, and the values are for another. Spins are opposed in all of the Ni–Ni pairs at 6.01 Å and in all at 6.40 Å. The spins form alternating (1 0 −1) layers, 4.5 Å apart. With its spins parallel, the net moment is 0.81 μB per formula unit, which counts the spin outside the spheres too.", "This is the lowest state found from 24 collinear starts. The list's distances and energies, per Ni, are from rougher runs with fewer k-points, on the structure relaxed from parallel spins. With the full k-points, and relaxed only where that promised a gain, this state lies 1.5 meV per Ni below parallel spins. Relaxing this order promised next to no gain, so its structure is the one to which the parallel start relaxed. The list leaves out further states, from +32 up.", "The electrons with a U may settle in several states, and this is the lowest that a search found in this cell.", "The crystal comes out as a metal with its U, which suits insulators: a U favours moments, and an order of charges or orbitals that would open a gap can be missed."]}}